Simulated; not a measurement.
{"formula": "Ba3V2O8", "space_group": "R-3m", "property": "the optical frequencies, with the atoms that move in each", "method": {"name": "lattice dynamics at Γ, starting from the crystal as relaxed in optB86b-vdW", "program": "VASP 6.6.1", "run_in": "optB86b-vdW", "as_run": ["VASP calculated the vibrations at Γ from displacements in optB86b-vdW, for the relaxed crystal."], "in_general": "The harmonic frequencies at the zone centre of the primitive cell are calculated in the ground state's own method and magnetic order, for a metal or an insulator. They leave out the longitudinal shift, anharmonicity and the rest of the zone, so they can't show that a crystal is stable. Against 15 or more crystals' measurements, r²SCAN's and HSE06's highest frequency was typically 2 or 3% off, more if soft. Our DFT code gives the force constants, or VASP the forces on displaced atoms, from which our own scripts take them. The scripts impose the crystal's symmetry and the acoustic sum rule, and find the modes."}, "notes": ["VASP calculated the vibrations at Γ from displacements in optB86b-vdW, for the relaxed crystal."], "structure": {"cell": {"a": 5.765, "c": 21.321}, "sites": [["Ba", "3a", 0, 0, 0], ["Ba", "6c", 0, 0, 0.2052], ["V", "6c", 0, 0, 0.4072], ["O", "6c", 0, 0, 0.3271], ["O", "18h", 0.1623, 0.8377, 0.5654]], "relaxed_in": "optB86b-vdW", "starting_structure": "a measured one from the Crystallography Open Database"}, "values": {"lowest_optical_vibration_at_Γ_in_cm⁻¹": 38, "highest_vibration_at_Γ_without_the_longitudinal_shift_in_cm⁻¹": 850}, "notes_on_the_results": {"notes": ["Optical vibrations at Γ in cm⁻¹, each with the element that has the largest share of its kinetic energy: 38 (×2, 65% Ba), 95 (100% O), 103 (×2, 96% Ba), 104 (×2, 53% Ba), 107 (91% Ba), 118 (100% O), 130 (×2, 58% O), 135 (99% Ba), 164 (×2, 76% O), 165 (36% Ba), 166 (×2, 98% O), 182 (50% V), 320 (×2, 100% O), 336 (×2, 87% O), 348 (×2, 84% O), 366 (79% O), 368 (×2, 79% O), 408 (91% O), 781 (×2, 64% O), 785 (×2, 64% O), 808 (74% O), 829 (66% O), 840 (99% O), 850 (94% O). In a polar crystal these are the transverse frequencies.", "Each element's frequency in cm⁻¹, if one of its atoms moved in every primitive cell, all in step, with the other atoms held, as a root mean square over sites and directions: Ba 100, V 507 and O 462. The root mean square of all the frequencies at Γ, with the three acoustic ones as zero, is 417 cm⁻¹."]}, "run_times": {"this_calculation": ["VASP, optB86b-vdW forces in one displaced cell for Γ phonons, 11 runs (13 atoms, 4×4×4 k-mesh): 2.8 to 4.5 min each on 16 vCPUs (AMD EPYC), summing to 38 min."]}}